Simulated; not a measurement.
{"formula": "FePtO2", "space_group": "R-3m", "property": "Bader charges", "method": {"name": "r²SCAN+U (U = 2.5 eV on Fe), with Bader's analysis of the density", "program": "our DFT code", "known_error": "In our tests on over 100 crystals, our DFT code's and VASP's mean charges of an element differed by 0.01 e in the median, and by about 0.3 e at most, in perchlorates, where our DFT code's match a calculation with all the electrons."}, "notes": ["A Bader charge is not an oxidation state: in a salt it's usually smaller, and in an alloy it also counts how the atoms share the space.", "Our own script averages the atoms' charges, and gives any maximum of the density on a bond between two like atoms of a non-metal or metalloid to those atoms.", "Electrons between the atoms, as in an electride, count as an atom's unless the density has a maximum there.", "The values leave out spin–orbit coupling.", "The remaining notes are on the crystal's structure and ground state.", "r²SCAN+U can choose the wrong magnetic order, or give one to a crystal that really has none."], "caution": "The crystal's structure or ground state is in some doubt; see the notes after the results.", "values": {"mean_charges_e": {"Fe": 1.89, "Pt": 0.48, "O": -1.18}, "mean_basin_volumes_Å3": {"Fe": 7.3, "Pt": 18.0, "O": 10.6}}, "structure": {"cell": {"a": 2.959, "c": 18.379}, "sites": [["Fe", "3a", 0, 0, 0], ["Pt", "3b", 0, 0, 0.5], ["O", "6c", 0, 0, 0.3907]], "relaxed_in": "r²SCAN+U (U = 2.5 eV on Fe)", "starting_structure": "a calculated one from the Open Quantum Materials Database"}, "ground_state": {"method": "r²SCAN+U", "program": "our DFT code", "energy_above_hull_meV_per_atom": 72, "magnetic_order": "antiferromagnetic"}, "notes_on_the_results": {"notes": ["The remaining notes are on the crystal's structure and ground state.", "In its magnetic order, a distortion strains the crystal by up to 0.3% and shifts atoms by up to 0.01 Å, which is averaged out in the structure that is given.", "The crystal comes out as a metal with its U, which suits insulators: a U favours moments, and an order of charges or orbitals that would open a gap can be missed."]}, "run_times": {"this_property": ["Our DFT code, r²SCAN+U single point with Bader charges (16 atoms, 1,568 k-points, spin-polarised): 3.5 min on 16 vCPUs (AMD EPYC)."]}}